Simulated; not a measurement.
{"formula": "Mg3ZrCu8", "space_group": "P3m1", "property": "electric field gradients and quadrupole couplings", "method": {"name": "r²SCAN", "program": "dft", "known_error": "In our tests on 74 crystals, 83 quadrupole couplings of various elements lay typically 10% from the measured ones, and within 25% four times in five, though small ones can be far off."}, "notes": ["The gradients are for atoms at rest. Vzz is the tensor's principal value of largest size. A coupling is the size of eQVzz/h, for the isotope's tabulated quadrupole moment Q (Stone, IAEA, INDC(NDS)-0833, 2021). A site's number counts its element's sites in the structure's order."], "caution": "Some of these results are doubtful; see the notes after them.", "structure": {"cell": {"a": 4.944, "c": 8.031}, "sites": [["Mg", "1a", 0, 0, 0], ["Mg", "1a", 0, 0, 0.3709], ["Mg", "1b", "1/3", "2/3", 0.4815], ["Zr", "1b", "1/3", "2/3", 0.8635], ["Cu", "1c", "2/3", "1/3", 0.4318], ["Cu", "1c", "2/3", "1/3", 0.9299], ["Cu", "3d", 0.4984, 0.5016, 0.1785], ["Cu", "3d", 0.836, 0.164, 0.6798]], "relaxed_in": "r²SCAN", "starting_structure": "a calculated one from the Alexandria database"}, "values": {"sites": {"Mg1": {"Vzz_1e21_V_per_m2": 0.63, "asymmetry": 0.0, "isotope": "25Mg", "quadrupole_coupling_size_MHz": 3.02, "highest_NQR_line_MHz": 0.907}, "Mg2": {"Vzz_1e21_V_per_m2": -0.08, "asymmetry": 0.0, "isotope": "25Mg", "quadrupole_coupling_size_MHz": 0.385, "highest_NQR_line_MHz": 0.116}, "Mg3": {"Vzz_1e21_V_per_m2": -0.47, "asymmetry": 0.0, "isotope": "25Mg", "quadrupole_coupling_size_MHz": 2.26, "highest_NQR_line_MHz": 0.677}, "Zr": {"Vzz_1e21_V_per_m2": -2.39, "asymmetry": 0.0, "isotope": "91Zr", "quadrupole_coupling_size_MHz": 10.2, "highest_NQR_line_MHz": 3.05}, "Cu1": {"Vzz_1e21_V_per_m2": -4.0, "asymmetry": 0.0, "Vzz_axis": "along c", "isotope": "63Cu", "quadrupole_coupling_size_MHz": 21.3, "highest_NQR_line_MHz": 10.6}, "Cu2": {"Vzz_1e21_V_per_m2": -3.76, "asymmetry": 0.0, "Vzz_axis": "along c", "isotope": "63Cu", "quadrupole_coupling_size_MHz": 20.0, "highest_NQR_line_MHz": 10.0}, "Cu3": {"Vzz_1e21_V_per_m2": -4.68, "asymmetry": 0.23, "Vzz_axis": "at right angles to c", "isotope": "63Cu", "quadrupole_coupling_size_MHz": 24.9, "highest_NQR_line_MHz": 12.5}, "Cu4": {"Vzz_1e21_V_per_m2": -3.71, "asymmetry": 0.03, "Vzz_axis": "at right angles to c", "isotope": "63Cu", "quadrupole_coupling_size_MHz": 19.7, "highest_NQR_line_MHz": 9.87}}}, "ground_state": {"method": "r²SCAN", "program": "dft", "energy_above_hull_meV_per_atom": 3, "magnetic_order": "none"}, "notes_on_the_results": {"notes": ["By Löwdin's projections, Cu1's d orbitals hold 9.83 electrons, and dxy + dx²−y² − (dxz + dyz)/2 − dz² is +0.02, with z along the axis of Vzz; Cu2's d orbitals hold 9.74 electrons, and dxy + dx²−y² − (dxz + dyz)/2 − dz² is −0.02, with z along the axis of Vzz; Cu3's d orbitals hold 9.79 electrons, and dxy + dx²−y² − (dxz + dyz)/2 − dz² is +0.01, with z along the axis of Vzz. These counts move charge from anions to cations, so they compare only between sites with like neighbours, and to about 0.03 electron. A positive imbalance makes Vzz more positive, but uneven p orbitals, which aren't counted, often outweigh it.", "At Mg1, Mg2, Mg3 and Zr, a coarser mesh of k-points may change the gradient by up to a quarter, or by 0.04 × 10²¹ V/m² where it is small."]}, "run_times": {"this_property": ["r²SCAN single point with electric field gradients (12 atoms, 1,352 k-points): 19 s on 16 vCPUs (AMD EPYC).", "r²SCAN single point with electric field gradients (12 atoms, 600 k-points): 57 s on 4 vCPUs (AMD EPYC).", "r²SCAN single point (12 atoms, 600 k-points): 71 s on 4 vCPUs (AMD EPYC).", "Together these used 14 vCPU-minutes."]}}